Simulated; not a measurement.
{"property": "core-level binding energies and their shifts (XPS)", "surface": "bare AlN(10-10)", "species": "Hhfac (hexafluoroacetylacetone (enol)), adsorbed whole. 1 of its O is bonded to 1 Al of the surface; 1 of its C is bonded to 1 N of the surface; 2 of its F are each bonded to 1 Al of the surface. It donates 1 hydrogen bond.", "structure_from": "r²SCAN+rVV10 in our DFT code relaxed it, after a search with a learned potential. It's the lowest structure found in which the adsorbate stays whole, but the search also met a lower product of a reaction. In that functional it lies at -3.61 eV from the clean slab and the free adsorbate.", "series": ["Core levels after adsorption of Hhfac on the bare nonpolar faces of hexagonal semiconductors, changing the compound"], "slab": "The slab was cut from the bulk crystal, with 4 bilayers and a bare, relaxed back. The lowest 2 are held. Here its cell has 48 Al, 48 N, 2 O, 5 C, 6 F and 2 H in all, on 0.93 nm², which makes 1.08 of the added species per nm².", "definition": "A binding energy is the energy that takes one electron out of that atom's core shell, with the other electrons relaxed and the nuclei held, as in the main line of an X-ray photoelectron spectrum (XPS). It counts from the clean face's vacuum level, with the substrate's own lines held where they are on the clean face, as spectra are aligned in practice. A measured spectrum counts from the sample's Fermi level, and so lies several eV lower, so it's the distances between the lines here, the substrate's included, that compare with one. A shift is this line less the other, so that a positive one is a higher binding energy. Its initial-state part is the change in the depth of the shell's Kohn–Sham level without a hole, and its final-state part is the rest, which is negative where the hole is better screened. Satellites, multiplets and vibrations are left out.", "method": "Plane-wave PAW DFT in VASP 6.6.1, in r²SCAN, HSE06 and PBEsol, all on that one structure, with a cutoff of 450 eV, real-space projectors, Gaussian smearing of 0.05 eV, the Γ point, and the Coulomb kernel cut off across the vacuum. The PAW files are Al_GW, N_GW, O, C, F and H. Each energy is the difference of two self-consistent total energies, with and without the hole (ΔSCF). The hole is spherical and has no spin, and the rest of the core is frozen. The runs have no spin. The electron leaves the slab. Our own classical correction turns the thin slab, with a hole in every cell, into a thick solid with one hole. It treats the hole as a charge in a layered dielectric (after Komsa and Pasquarello, Phys. Rev. Lett. 110, 095505, 2013), whose permittivity is the slab's own answer to a field in r²SCAN. With a hole the bands' fillings are held, with few or no empty bands, so VASP's warnings of too few bands and of their order are expected. The energy is minimised until a step gains under 3 meV, or for at most 16 steps (twice, if those still gain over 30), in PBEsol from the ground state's orbitals, and then in each other functional from the last one's. That aims at the state which grows out of the ground state, though where the hole pulls an empty level down, electrons can drift into it. Charges are Bader's, from critic2, and count the hole's own. They're only a rough guide to a shift, since a hole makes its atom's basin swell, and the border between two atoms of one element moves easily. So a species' gain of Bader electrons overstates what the hole draws from the slab, most of all where its atom is bonded to the surface. A bond here is a distance within about 0.4 Å of the sum of two covalent radii.", "scale": "The calculation gives only differences, so each functional is made to match one measured line of each element, which no shift depends on: F 1s at 694.31 eV in HF gas (as given by Beach, 1985); O 1s at 539.9 eV in H2O gas (as given by Ozaki et al., 2016); C 1s at 290.84 eV in CH4 gas (as given by Wang and Chong, 2025); Al 2p3/2 at 72.7 eV from the Fermi level in aluminium (as given by Preobrajenski et al., 2021), with HSE06 made to match r²SCAN on AlCl3 gas instead; N 1s at 405.52 eV in NH3 gas (as given by Jana and Herbert, 2023). ", "known_errors": "Our lab check was on OH, water and small molecules on oxides, half of them on TiO₂. r²SCAN missed 14 measured shifts between two lines of one element in one sample by 0.30 eV on average, or 11% of their mean size (HSE06 by 0.31 eV and PBEsol by 0.29 eV), and by 1.1 at most, and had the right sign in 14 of the 14 of 0.2 eV or more. It missed 4 distances between lines of unlike elements by 0.34 eV on average, or 0.16% (HSE06 by 0.26 eV and PBEsol by 0.53 eV), and by 0.5 at most. That met our own marks. It had no case like this one, with such a species on this sort of substrate, so these values' errors may be larger. The scale of Al is set in a metallic crystal, and carries over to other materials less well. On such scales r²SCAN's binding energies of gases were off from measurements by -0.1 to +0.1 eV for Sn, -1.2 to -0.3 eV for Ti, -1.1 to -0.3 eV for Cr, +0.3 to +0.4 eV for Fe and +0.2 to +0.9 eV for Co (at most 0.3%), and no other element was tested. A distance between such a line and another element's has that error too, and shifts between like compounds should be surer. On the molecules by which we chose the PAW files, r²SCAN's shifts differed on average from those of all-electron PySCF, whose whole core relaxes, by 0.03 eV for F (3%; 8 molecules; 0.01 eV in the final-state part alone), 0.03 eV for O (2%; 8 molecules; 0.05 eV in the final-state part alone), 0.05 eV for C (1%; 10 molecules; 0.03 eV in the final-state part alone), 0.15 eV for Al (6%; 6 molecules; 0.09 eV in the final-state part alone) and 0.04 eV for N (1%; 8 molecules; 0.02 eV in the final-state part alone). In tests on a few insulators and semiconductors, a line moved by 0.03 eV on average and 0.16 at most with the holes twice as far apart, at the same coverage (21 holes, in PBEsol); by 0.03 eV on average and 0.10 at most with a thicker slab (9 holes, in PBEsol); by 0.01 eV on average and 0.08 at most with a finer k-mesh (15 holes, in PBEsol); by 0.03 eV on average and 0.13 at most with a cutoff of 600 eV and exact projectors (9 holes, in r²SCAN). Between our thin slabs of one compound, the distance of the substrate's own lines from each other varies by up to about 0.4 eV (0.7 in SrTiO₃). No shift of a surface species from a free molecule was checked against measurements, and such a one also has the error of the face's vacuum level. The lines are for this coverage, and include the field of the species in the other cells. In three PBEsol tests outside metals, a quarter of the coverage moved a line by 0.14 to 0.37 eV, or 14 to 27% of the species' change to the vacuum level. A line also depends on its structure: bonds 0.02 Å shorter moved one molecule's Hf 4f by 0.22 eV.", "substrate": {"about": "Its own lines are of a hole on one atom near the clean slab's middle, which is only 4 Å under its outermost atoms, moved by their initial-state shifts to the mean of that element's atoms there.", "binding_energy_eV": {"Al 2p3/2": {"r²SCAN": 77.53, "HSE06": 77.4, "PBEsol": 77.48}, "N 1s": {"r²SCAN": 401.11, "HSE06": 401.12, "PBEsol": 401.35}}, "electronic_permittivity_in_the_slab's_middle_in_r²SCAN": 4.3, "change_of_the_vacuum_level_from_the_clean_face's_in_r²SCAN_eV": -0.01}, "lines": [{"line": "F 1s", "atom": "F1", "which_is": "F in Hhfac, bonded to C, and to Al of the surface", "atoms_like_it_with_itself": 1, "bond_lengths_ang": {"C": [1.5], "surface Al": [1.95]}, "height_over_the_clean_face's_outermost_heavy_atom_ang": 1.8, "binding_energy_eV": {"r²SCAN": 692.82, "HSE06": 692.76, "PBEsol": 692.74}, "shifts": [{"from": "free Hhfac's F bonded to C (the one at 694.41 eV in r²SCAN, 1.32 Å from its heavy neighbour)", "eV": {"r²SCAN": -1.58, "HSE06": -1.71, "PBEsol": -1.63}, "initial-state_part_in_r²SCAN_eV": 0.48, "final-state_part_in_r²SCAN_eV": -2.06}], "in_r²SCAN": {"bader_charge_without_and_with_the_hole_e": [-0.69, -0.01], "species'_gain_of_bader_electrons_with_the_hole": 0.15, "correction_for_the_hole's_images_already_included_eV": 3.71}}, {"line": "F 1s", "atom": "F2", "which_is": "F in Hhfac, bonded to C, and to Al of the surface", "atoms_like_it_with_itself": 1, "bond_lengths_ang": {"C": [1.43], "surface Al": [1.97]}, "height_over_the_clean_face's_outermost_heavy_atom_ang": 1.7, "binding_energy_eV": {"r²SCAN": 693.97, "HSE06": 693.93, "PBEsol": 693.85}, "shifts": [{"from": "free Hhfac's F bonded to C (the mean of 3 such atoms, at 694.56 eV in r²SCAN, which lie from 694.52 to 694.63)", "eV": {"r²SCAN": -0.59, "HSE06": -0.65, "PBEsol": -0.67}, "initial-state_part_in_r²SCAN_eV": 1.27, "final-state_part_in_r²SCAN_eV": -1.86}], "in_r²SCAN": {"bader_charge_without_and_with_the_hole_e": [-0.72, -0.01], "species'_gain_of_bader_electrons_with_the_hole": 0.16, "correction_for_the_hole's_images_already_included_eV": 3.65}}, {"line": "O 1s", "atom": "O3", "which_is": "O in Hhfac, bonded to C, and to Al of the surface", "atoms_like_it_with_itself": 1, "bond_lengths_ang": {"C": [1.32], "surface Al": [1.79]}, "height_over_the_clean_face's_outermost_heavy_atom_ang": 1.7, "binding_energy_eV": {"r²SCAN": 536.82, "HSE06": 536.71, "PBEsol": 536.88}, "shifts": [{"from": "free Hhfac's O bonded to C", "eV": {"r²SCAN": -2.09, "HSE06": -2.21, "PBEsol": -2.06}, "initial-state_part_in_r²SCAN_eV": -1.17, "final-state_part_in_r²SCAN_eV": -0.92}], "in_r²SCAN": {"bader_charge_without_and_with_the_hole_e": [-1.33, -0.77], "species'_gain_of_bader_electrons_with_the_hole": 0.19, "correction_for_the_hole's_images_already_included_eV": 3.69}}, {"line": "C 1s", "atom": "C4", "which_is": "C in Hhfac, bonded to O and 2 C, and to N of the surface", "atoms_like_it_with_itself": 1, "bond_lengths_ang": {"O": [1.41], "C": [1.51, 1.56], "surface N": [1.5]}, "height_over_the_clean_face's_outermost_heavy_atom_ang": 1.7, "binding_energy_eV": {"r²SCAN": 293.32, "HSE06": 293.44, "PBEsol": 293.28}, "shifts": [{"from": "free Hhfac's C bonded to O and 2 C (the one at 294.33 eV in r²SCAN, 1.31, 1.36 and 1.52 Å from its heavy neighbours)", "eV": {"r²SCAN": -1.01, "HSE06": -1.05, "PBEsol": -0.98}, "initial-state_part_in_r²SCAN_eV": 0.21, "final-state_part_in_r²SCAN_eV": -1.22}], "in_r²SCAN": {"bader_charge_without_and_with_the_hole_e": [0.94, -0.17], "species'_gain_of_bader_electrons_with_the_hole": 0.6, "correction_for_the_hole's_images_already_included_eV": 3.65}}, {"line": "F 1s", "atom": "F5", "which_is": "F in Hhfac, bonded to C", "atoms_like_it_with_itself": 4, "bond_lengths_ang": {"C": [1.31]}, "height_over_the_clean_face's_outermost_heavy_atom_ang": 3.7, "binding_energy_eV": {"r²SCAN": 694.05, "HSE06": 694.06, "PBEsol": 693.98}, "shifts": [{"from": "free Hhfac's F bonded to C (the weighted mean of 5 such atoms, at 694.49 eV in r²SCAN, which lie from 694.42 to 694.63)", "eV": {"r²SCAN": -0.44, "HSE06": -0.47, "PBEsol": -0.47}, "initial-state_part_in_r²SCAN_eV": 0.55, "final-state_part_in_r²SCAN_eV": -0.99}], "in_r²SCAN": {"bader_charge_without_and_with_the_hole_e": [-0.66, 0.07], "species'_gain_of_bader_electrons_with_the_hole": 0.17, "range_of_the_like_atoms'_initial-state_shifts_from_this_one_eV": [-0.14, 0.35], "correction_for_the_hole's_images_already_included_eV": 4.02}}, {"line": "O 1s", "atom": "O6", "which_is": "O in Hhfac, bonded to H and C", "atoms_like_it_with_itself": 1, "bond_lengths_ang": {"H": [1.01], "C": [1.41]}, "hydrogen_bonds": ["donated to N, 1.73 Å from the H"], "height_over_the_clean_face's_outermost_heavy_atom_ang": 2.1, "binding_energy_eV": {"r²SCAN": 537.17, "HSE06": 537.14, "PBEsol": 537.2}, "shifts": [{"from": "free Hhfac's O bonded to H and C", "eV": {"r²SCAN": -3.26, "HSE06": -3.27, "PBEsol": -3.2}, "initial-state_part_in_r²SCAN_eV": -1.83, "final-state_part_in_r²SCAN_eV": -1.43}], "in_r²SCAN": {"bader_charge_without_and_with_the_hole_e": [-1.21, -0.73], "species'_gain_of_bader_electrons_with_the_hole": 0.31, "correction_for_the_hole's_images_already_included_eV": 3.65}}, {"line": "C 1s", "atom": "C7", "which_is": "C in Hhfac, bonded to 3 F and C", "atoms_like_it_with_itself": 2, "bond_lengths_ang": {"F": [1.31, 1.31, 1.5], "C": [1.49]}, "height_over_the_clean_face's_outermost_heavy_atom_ang": 2.9, "rerun": "So r²SCAN and HSE06 were run again from r²SCAN's own ground state, which stops sooner, with less of that transfer, and those are the values here. Where a transfer is real, the first value may be the better one. PBEsol's correction for the images takes the new dipole too. At first r²SCAN gave 296.86 eV.", "doubt": "Its energy was slow to settle, probably as electrons drifted into a level that the hole pulls down. So every functional's value may include some or all of that transfer, and a measured line may be split, or lie higher. ", "binding_energy_eV": {"r²SCAN": 297.4, "HSE06": 297.72, "PBEsol": 297.11}, "shifts": [{"from": "free Hhfac's C bonded to 3 F and C (the one at 298.76 eV in r²SCAN, 1.32, 1.34, 1.35 and 1.54 Å from its heavy neighbours)", "eV": {"r²SCAN": -1.35, "HSE06": -1.33, "PBEsol": -1.44}, "initial-state_part_in_r²SCAN_eV": 0.33, "final-state_part_in_r²SCAN_eV": -1.68}], "in_r²SCAN": {"bader_charge_without_and_with_the_hole_e": [1.69, 0.76], "species'_gain_of_bader_electrons_with_the_hole": 0.32, "range_of_the_like_atoms'_initial-state_shifts_from_this_one_eV": [0.0, 0.32], "correction_for_the_hole's_images_already_included_eV": 3.78}}, {"line": "C 1s", "atom": "C8", "which_is": "C in Hhfac, bonded to O and 2 C", "atoms_like_it_with_itself": 1, "bond_lengths_ang": {"O": [1.32], "C": [1.34, 1.49]}, "height_over_the_clean_face's_outermost_heavy_atom_ang": 2.4, "doubt": "Its energy was slow to settle, probably as electrons drifted into a level that the hole pulls down. So every functional's value may include some or all of that transfer, and a measured line may be split, or lie higher. ", "binding_energy_eV": {"r²SCAN": 291.81, "HSE06": 291.91, "PBEsol": 291.78}, "shifts": [{"from": "free Hhfac's C bonded to O and 2 C (the one at 294.47 eV in r²SCAN, 1.23, 1.43 and 1.54 Å from its heavy neighbours)", "eV": {"r²SCAN": -2.66, "HSE06": -2.82, "PBEsol": -2.58}, "initial-state_part_in_r²SCAN_eV": -1.27, "final-state_part_in_r²SCAN_eV": -1.39}], "in_r²SCAN": {"bader_charge_without_and_with_the_hole_e": [0.59, -0.52], "species'_gain_of_bader_electrons_with_the_hole": 0.28, "correction_for_the_hole's_images_already_included_eV": 3.73}}, {"line": "C 1s", "atom": "C9", "which_is": "C in Hhfac, bonded to H and 2 C", "atoms_like_it_with_itself": 1, "bond_lengths_ang": {"H": [1.08], "C": [1.34, 1.51]}, "height_over_the_clean_face's_outermost_heavy_atom_ang": 2.5, "binding_energy_eV": {"r²SCAN": 289.64, "HSE06": 289.68, "PBEsol": 289.7}, "shifts": [{"from": "free Hhfac's C bonded to H and 2 C", "eV": {"r²SCAN": -2.15, "HSE06": -2.15, "PBEsol": -2.11}, "initial-state_part_in_r²SCAN_eV": -0.63, "final-state_part_in_r²SCAN_eV": -1.52}], "in_r²SCAN": {"bader_charge_without_and_with_the_hole_e": [0.08, -1.19], "species'_gain_of_bader_electrons_with_the_hole": 0.23, "correction_for_the_hole's_images_already_included_eV": 3.76}}, {"line": "Al 2p3/2", "atom": "Al10", "which_is": "surface Al bonded to 3 N, and to F of the species", "atoms_like_it_with_itself": 2, "bond_lengths_ang": {"N": [1.75, 1.85, 1.86], "species F": [1.97]}, "height_over_the_clean_face's_outermost_heavy_atom_ang": -0.2, "binding_energy_eV": {"r²SCAN": 78.33, "HSE06": 78.24, "PBEsol": 78.24}, "shifts": [{"from": "the substrate's own line", "eV": {"r²SCAN": 0.79, "HSE06": 0.84, "PBEsol": 0.76}, "initial-state_part_in_r²SCAN_eV": 0.52, "final-state_part_in_r²SCAN_eV": 0.27}], "in_r²SCAN": {"bader_charge_without_and_with_the_hole_e": [2.4, 2.69], "range_of_the_like_atoms'_initial-state_shifts_from_this_one_eV": [0.0, 0.06], "correction_for_the_hole's_images_already_included_eV": 3.36}}, {"line": "N 1s", "atom": "N11", "which_is": "surface N bonded to 3 Al, and to C of the species", "atoms_like_it_with_itself": 1, "bond_lengths_ang": {"Al": [1.94, 1.99, 2.01], "species C": [1.5]}, "height_over_the_clean_face's_outermost_heavy_atom_ang": 0.2, "binding_energy_eV": {"r²SCAN": 402.65, "HSE06": 402.7, "PBEsol": 402.81}, "shifts": [{"from": "the substrate's own line", "eV": {"r²SCAN": 1.54, "HSE06": 1.58, "PBEsol": 1.45}, "initial-state_part_in_r²SCAN_eV": 1.31, "final-state_part_in_r²SCAN_eV": 0.23}], "in_r²SCAN": {"bader_charge_without_and_with_the_hole_e": [-1.85, -1.48], "correction_for_the_hole's_images_already_included_eV": 3.48}}, {"line": "Al 2p3/2", "atom": "Al12", "which_is": "surface Al bonded to 3 N, and to O of the species", "atoms_like_it_with_itself": 1, "bond_lengths_ang": {"N": [1.86, 1.86, 2.01], "species O": [1.79]}, "height_over_the_clean_face's_outermost_heavy_atom_ang": 0.1, "binding_energy_eV": {"r²SCAN": 78.61, "HSE06": 78.49, "PBEsol": 78.48}, "shifts": [{"from": "the substrate's own line", "eV": {"r²SCAN": 1.07, "HSE06": 1.09, "PBEsol": 1.0}, "initial-state_part_in_r²SCAN_eV": 0.82, "final-state_part_in_r²SCAN_eV": 0.25}], "in_r²SCAN": {"bader_charge_without_and_with_the_hole_e": [2.43, 2.74], "correction_for_the_hole's_images_already_included_eV": 3.43}}], "agreement_of_the_functionals": {"shifts_whose_sign_they_agree_on": 12, "shifts_whose_sign_they_disagree_on": 0, "their_mean_span": "0.10 eV, or 7% of the shifts' mean size"}, "clean_face's_top_atoms'_binding_energies_in_r²SCAN_eV": ["N bonded to 3 Al, 0.0 Å deep: 400.17", "Al bonded to 3 N, 0.2 Å deep: 78.31", "Al bonded to 4 N, 0.8 Å deep: 77.14", "N bonded to 4 Al, 0.8 Å deep: 401.69"], "structure": {"about": "In Å, with z along the outward normal. The atoms with lines are numbered, and the rest of the species and the slab's nearest atoms follow.", "cell_ang": [[10.556, 0.0, 0.0], [-4.685, 8.773, 0.0], [0.0, 0.0, 23.0]], "atoms": ["F1 0.00 0.00 0.00", "F2 0.31 5.88 -0.09", "O3 2.56 1.28 -0.04", "C4 1.93 4.00 -0.07", "F5 -0.34 1.00 1.94", "O6 3.28 3.92 0.34", "C7 0.67 0.63 1.19", "C8 1.53 1.72 0.64", "C9 1.12 3.00 0.71", "Al10 0.19 6.59 -1.93", "N11 1.79 3.76 -1.54", "Al12 2.66 1.95 -1.70", "C 1.54 5.40 0.48", "F 2.42 6.38 0.24", "F 1.30 5.40 1.77", "F 1.30 -0.38 1.73", "H 0.21 3.28 1.21", "H 3.80 4.55 -0.27", "N 4.48 5.15 -1.74", "N -0.63 8.14 -1.84", "N -0.78 5.17 -2.62", "N 4.25 2.26 -2.60", "N 1.92 6.63 -2.61", "N 1.50 0.82 -2.61", "Al 2.86 4.99 -2.59", "Al -0.17 0.68 -1.82", "Al 0.07 3.49 -2.51", "Al 5.32 3.60 -1.99", "Al 2.94 8.03 -1.97", "Al 0.49 9.36 -2.56", "Al -2.28 7.91 -2.55", "N 4.67 8.10 -2.58", "Al -1.10 5.73 -4.44", "Al 1.63 7.20 -4.44", "N -1.00 2.26 -1.74", "Al -2.50 5.09 -1.99", "N -3.33 6.63 -1.78", "Al 1.25 1.34 -4.40", "Al 3.97 2.77 -4.42", "N 3.08 4.45 -4.38", "N 0.39 3.03 -4.35", "N -2.00 7.39 -4.42"]}, "run_times": ["the ground state of a slab in VASP, in PBEsol and then r²SCAN and then HSE06, with its answer to a field (111 atoms): 720 s on 16 vCPUs (AMD EPYC).", "a core hole of a slab in VASP, in PBEsol and then r²SCAN and then HSE06, 12 runs (111 atoms): 318 to 794 s each on 16 vCPUs (AMD EPYC, Intel Xeon).", "a core hole of a slab in VASP, in r²SCAN and then HSE06 (111 atoms): 685 s on 16 vCPUs (AMD EPYC)."]}